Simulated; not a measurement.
{"formula": "Sr2AuSi2", "space_group": "C2/m", "property": "relaxed structure and formation energy", "method": {"name": "r²SCAN", "program": "our DFT code", "known_error": "On alloys and other crystals with few anions or none in our tests, it missed measured formation enthalpies by 0.05 eV per atom and volumes by 1.5% on average. Its competing phases and elements may have used any of our builds. Put on one zero, their energies agreed within 0.13 meV per atom in nine of ten, but about one magnetic run in fifty ended in another state."}, "notes": ["A learned potential took the relaxation's first steps, and DFT finished it. No distortion of lower symmetry was looked for, except any that an order of spins or orbitals brings, so the crystal may be unstable against one.", "The values with spin–orbit coupling rest on a further run, with no atom moved. All the others leave it out. In our tests on six compounds, our DFT code and VASP differed by 0.01 eV per atom on average in the coupling's effect on the formation energy.", "The hull is built from a list of measured and predicted phases of these elements, in the same method. Most of those were relaxed by a learned potential and then loosely by DFT, which in a few left the potential's cell as it was.", "In our tests the cohesive energies of 22 transition metals missed by 0.4 eV per atom on average, and a compound carries its elements' errors in proportion.", "The states at the Fermi level are averaged over about 0.1 eV.", "A label such as Sr1 counts that element's sites, in the structure's order.", "The formation energy is relative to fcc Sr (ferromagnetic in r²SCAN, unlike the real metal; the moments lower that metal by about 8 meV per Sr atom), fcc Au and diamond Si.", "Our list of phases has no other structure of this formula, so none was compared."], "structure": {"cell": {"a": 11.566, "b": 4.448, "c": 11.155, "beta": 116.22}, "sites": [["Sr", "4i", 0.1043, 0, 0.4013], ["Sr", "4i", 0.2828, 0, 0.8475], ["Au", "4i", 0.444, 0, 0.1828], ["Si", "4i", 0.0336, 0, 0.9157], ["Si", "4i", 0.401, 0, 0.3957]], "relaxed_in": "r²SCAN", "before_relaxation": {"source": "a calculated one from the Alexandria database", "space_group": "C2/m", "cell": {"a": 11.59, "b": 4.48, "c": 11.199, "beta": 116.56}, "sites": [["Sr", "4i", 0.1034, 0, 0.4021], ["Sr", "4i", 0.2826, 0, 0.8456], ["Au", "4i", 0.4422, 0, 0.1817], ["Si", "4i", 0.0345, 0, 0.9168], ["Si", "4i", 0.3989, 0, 0.3957]]}}, "values": {"formation_energy_eV_per_atom": -0.64, "energy_above_hull_meV_per_atom": 49, "cohesive_energy_eV_per_atom": 3.91, "band_gap_eV": 0.0, "states_at_fermi_level_per_eV_per_atom": 0.42, "unenhanced_sommerfeld_coefficient_mJ_per_K2_per_mol_of_atoms": 1.0, "density_g_per_cm3": 5.53, "volume_Å3_per_atom": 25.74, "magnetic_order": "none", "formation_energy_with_spin_orbit_eV_per_atom": -0.653, "band_gap_with_spin_orbit_eV": 0.0, "states_at_fermi_level_with_spin_orbit_per_eV_per_atom": 0.42, "dimensions_of_bonding": 3, "is_polar": false, "nearest_neighbours_Å": {"Si–Si": 2.33, "Au–Si": 2.54, "Sr–Si": 3.17}, "neighbours": {"Sr1": "6 Si at 3.17 to 3.46 Å, 2 Au at 3.21 Å and 3 Sr (2 at 3.82 and 1 at 3.92 Å)", "Sr2": "7 Si at 3.29 to 3.46 Å and 4 Au (1 at 3.32, 2 at 3.34 and 1 at 3.36 Å)", "Au": "3 Si (2 at 2.54 and 1 at 2.63 Å) and 6 Sr at 3.21 to 3.36 Å", "Si1": "1 Si at 2.33 Å, 2 Au at 2.54 Å and 6 Sr at 3.17 to 3.46 Å", "Si2": "1 Si at 2.44 Å, 1 Au at 2.63 Å (Si–Si–Au 113°) and 7 Sr at 3.19 to 3.46 Å"}, "lowest_mixture_of_other_formulas": [{"formula": "Sr2AuSi3", "space_group": "Fmmm", "share_of_atoms": 0.6, "formation_energy_eV_per_atom": -0.692, "structure_is_from": "OQMD"}, {"formula": "SrAu", "space_group": "P2_1/m", "share_of_atoms": 0.2, "formation_energy_eV_per_atom": -0.822, "structure_is_from": "the Materials Project"}, {"formula": "SrSi", "space_group": "Cmcm", "share_of_atoms": 0.2, "formation_energy_eV_per_atom": -0.547, "structure_is_from": "the Materials Project"}], "energy_above_that_mixture_meV_per_atom": 49}, "notes_on_the_results": {"notes": ["No lower state came from starting with parallel or opposed spins."]}, "run_times": {"relaxation_and_ground_state": ["The learned potential PET-MAD, first guess at the structure, which DFT may not use (10 atoms): 10 s on 4 vCPUs (Intel Xeon).", "Our DFT code, r²SCAN single point, 3 runs (10 atoms): from 21 s (128 k-points, light settings) to 27 s (192 k-points, light settings) on 4 vCPUs (Intel Xeon), summing to 74 s.", "Our DFT code, r²SCAN single point, 8 runs: from 7 s (10 atoms, 128 k-points, spin-polarised, light settings) to 23 s (20 atoms, 96 k-points, spin-polarised, light settings) on 16 vCPUs, summing to 94 s.", "Our DFT code, r²SCAN relaxation (10 atoms, 180 k-points, 5 steps): 8 s on 16 vCPUs (AMD EPYC).", "Our DFT code, r²SCAN single point with band energies (10 atoms, 200 k-points, bands at 278 k-points): 38 s on 16 vCPUs (Intel Xeon).", "Our DFT code, r²SCAN single point with density of states (10 atoms, 100 k-points, 800-point k-mesh for the density of states): 8 s on 16 vCPUs (AMD EPYC).", "Our DFT code, r²SCAN+SOC single point with density of states (10 atoms, 100 k-points, 800-point k-mesh for the density of states): 67 s on 16 vCPUs (Intel Xeon).", "Together these used 63 vCPU-minutes."]}}